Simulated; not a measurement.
{"formula": "C10H18O10Sr", "space_group": "P-1", "property": "band gap", "method": {"name": "HSE06, without phonons or spin–orbit coupling, but for the values that name the coupling", "program": "dft"}, "notes": ["Coordinates of k are in the reciprocal axes of the conventional cell."], "caution": "The crystal's structure or ground state is in some doubt; see the notes after the results.", "values": {"band_gap_eV": 6.45, "gap_type": "indirect", "valence_top_at": "zone-boundary point k = (0, 0, 0.5)", "conduction_bottom_at": "zone-boundary point k = (0.5, 0, −0.5)", "least_direct_gap_eV": 6.53, "least_direct_gap_at": "Γ", "band_gap_with_spin_orbit_eV": 6.45}, "structure": {"cell": {"a": 6.958, "b": 10.051, "c": 11.041, "alpha": 111.58, "beta": 98.74, "gamma": 96.46}, "sites": [["Sr", "2i", 0.231, 0.0242, 0.4008], ["H", "2i", -0.0149, 0.0775, 0.8971], ["H", "2i", 0.0576, 0.5314, 0.4065], ["H", "2i", 0.0777, 0.5124, 0.8424], ["H", "2i", 0.1085, 0.4982, 0.0682], ["H", "2i", 0.1634, 0.3452, 0.1986], ["H", "2i", 0.1237, 0.869, 0.7763], ["H", "2i", 0.186, 0.0375, 0.1052], ["H", "2i", 0.1712, 0.7068, 0.6653], ["H", "2i", 0.2384, 0.2923, 0.8918], ["H", "2i", 0.2389, 0.2395, 0.695], ["H", "2i", 0.303, 0.6221, 0.4495], ["H", "2i", 0.3263, 0.3815, 0.6109], ["H", "2i", 0.3632, 0.4855, 0.2321], ["H", "2i", 0.3201, 0.8024, 0.9735], ["H", "2i", 0.3617, 0.6454, 0.8497], ["H", "2i", 0.4629, 0.2001, 0.2494], ["H", "2i", 0.4878, 0.9566, 0.8697], ["H", "2i", 0.471, 0.2478, 0.6904], ["C", "2i", 0.0784, 0.53, 0.1684], ["C", "2i", 0.1119, 0.6944, 0.2285], ["C", "2i", 0.2075, 0.5162, 0.3912], ["C", "2i", 0.2112, 0.4632, 0.2438], ["C", "2i", 0.2612, 0.4092, 0.4502], ["C", "2i", 0.234, 0.8227, 0.7206], ["C", "2i", 0.2473, 0.8875, 0.6167], ["C", "2i", 0.3821, 0.2224, 0.0103], ["C", "2i", 0.4194, 0.7619, 0.9051], ["C", "2i", 0.4306, 0.8409, 0.8115], ["O", "2i", 0.0364, 0.2417, 0.7754], ["O", "2i", 0.0876, 0.8995, 0.5527], ["O", "2i", 0.1473, -0.0245, 0.1507], ["O", "2i", 0.2372, 0.133, -0.0018], ["O", "2i", 0.2577, 0.2811, 0.3839], ["O", "2i", 0.2844, 0.7642, 0.2805], ["O", "2i", 0.3071, 0.4654, 0.5822], ["O", "2i", 0.3379, 0.2441, 0.6418], ["O", "2i", 0.3745, 0.3127, 0.9488], ["O", "2i", 0.4125, 0.925, 0.5943]], "relaxed_in": "r²SCAN+rVV10", "starting_structure": "a measured one from the Crystallography Open Database"}, "ground_state": {"method": "r²SCAN+rVV10", "program": "dft", "energy_above_hull_meV_per_atom": 88, "band_gap_eV": 5.07, "magnetic_order": "none"}, "notes_on_the_results": {"notes": ["Spin–orbit coupling doesn't change the gap in r²SCAN on this structure, and so is taken not to change HSE06's.", "The remaining notes are on the crystal's structure and ground state.", "The crystal's relaxation moved far from the starting structure.", "Its volume ends 10% smaller than in the measured structure from which it began. The calculation leaves out thermal and zero-point expansion."], "on_the_method": {"known_error": "In our tests on 19 crystals other than halides to which it gave over 6 eV, HSE06 missed the measured gap, mostly an edge of absorption, by 0.65 eV on average, and was usually too narrow."}}, "run_times": {"this_property": ["HSE06 single point with band energies (78 atoms, 12 k-points, bands at 6 k-points): 44 s on 32 vCPUs (AMD EPYC).", "r²SCAN single point, 2 runs (78 atoms): 14 s (18 k-points) and 25 s (60 k-points) on 16 vCPUs (AMD EPYC).", "r²SCAN single point with band energies, 2 runs (78 atoms, 18 k-points): 22 s (bands at 36 k-points) and 29 s (bands at 77 k-points) on 16 vCPUs (AMD EPYC).", "r²SCAN+SOC single point with band energies (78 atoms, 18 k-points, with a search for the band edges over many further k-points): 45 s on 16 vCPUs (AMD EPYC).", "Together these used 59 vCPU-minutes.", "Of these, the runs added for a study of the band edges with spin–orbit coupling (methods run: r²SCAN, r²SCAN+SOC) used 36 vCPU-minutes.", "A calculation may also rest on runs that weren't added for it."]}}